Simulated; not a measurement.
{"formula": "MnTaTe4", "space_group": "P-3m1", "property": "magnetic ground state among collinear orders", "method": {"name": "r²SCAN+rVV10", "program": "dft", "known_error": "On metals of V to Ni other than oxides and halides in our tests, it told rightly whether a magnet has a net moment or is an antiferromagnet in 82 of 96, made strong magnets' net moments 14% too large on average, and gave moments to 13 of 22 that have no magnetic order. Its competing phases and elements may have used any of our builds. Put on one zero, their energies agreed within 0.13 meV per atom in nine of ten, but about one magnetic run in fifty ended in another state."}, "notes": ["The moments are spins alone, and a site's is that within a sphere whose radius is about 0.4 of its atom's shortest bond.", "A label such as Te1 counts that element's sites, in the structure's order.", "The values with spin–orbit coupling rest on a further run, with no atom moved and the spins started along c. All the others leave it out.", "The polarisation is averaged over about 0.1 eV.", "Moments that are too large can reverse the polarisation's sign, as they do in iron.", "In our tests, without rVV10, r²SCAN made most magnetic metals' net moments too large, a few by over half. A weak moment can be several times too large, and even a large one may not be real."], "caution": "Some of these results are doubtful; see the notes after them.", "values": {"magnetic_order": "ferromagnetic", "kind_of_order_is_decided_in_this_method": false, "net_moment_μB_per_formula_unit": 3.31, "magnetisation_T": 0.24, "site_moments_μB": {"Mn": 3.56, "Ta": 0.09, "Te1": -0.16}, "spin_polarisation_at_fermi_level_percent": 28, "with_spin_orbit": {"sizes_of_spin_moments_μB": {"Mn": 3.58, "Te": {"from": 0.01, "to": 0.15}}, "net_spin_moment_μB_per_formula_unit": 3.27}, "without_it_on_the_same_k_points": {"sizes_of_spin_moments_μB": {"Mn": 3.57, "Te": {"from": 0.01, "to": 0.16}}, "net_spin_moment_μB_per_formula_unit": 3.24}, "list_of_orders": [{"order": "parallel spins", "energy_meV_per_magnetic_atom": 0}, {"order": "spins opposed in none of the Mn–Mn pairs at 3.75 Å, none at 6.50 Å and all at 13.48 Å", "energy_meV_per_magnetic_atom": 1.7}, {"order": "spins opposed in 2/3 of the Mn–Mn pairs at 3.75 Å, 2/3 at 6.50 Å and all at 13.48 Å", "energy_meV_per_magnetic_atom": 40}, {"order": "spins opposed in 2/3 of the Mn–Mn pairs at 3.75 Å, 1/3 at 6.50 Å and all at 13.48 Å", "energy_meV_per_magnetic_atom": 46}]}, "structure": {"cell": {"a": 3.751, "c": 13.455}, "sites": [["Mn", "1a", 0, 0, 0], ["Ta", "1b", 0, 0, 0.5], ["Te", "2d", "1/3", "2/3", 0.1187], ["Te", "2d", "1/3", "2/3", 0.6319]], "relaxed_in": "r²SCAN+rVV10", "starting_structure": "a calculated one, made by putting other elements into a structure from the Materials Project or the Crystallography Open Database and relaxing it with the learned potential PET-OMat"}, "ground_state": {"method": "r²SCAN+rVV10", "program": "dft", "energy_above_hull_meV_per_atom": 36}, "notes_on_the_results": {"notes": ["By their coarse meshes of k-points, the list's energies can be several meV off.", "The magnetic order is undecided, since the lowest states are too close to rank with confidence. One of them has opposed spins and no net moment, and the values are for another.", "This is the lowest state found from ten collinear starts. The list's distances and energies, per Mn, are from rougher runs with fewer k-points, on the structure relaxed from parallel spins. With the two compared states relaxed and with the full k-points, the best other state lies 2.1 meV per Mn higher. The list leaves out further states, from +52 up."]}}